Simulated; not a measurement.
{"formula": "LaSc6Zr2", "space_group": "P-6m2", "property": "magnetic ground state among collinear orders", "method": {"name": "r²SCAN", "program": "dft", "known_error": "On metals with no moment on V to Ni or in an f shell in our tests, it told rightly whether a magnet has a net moment or is an antiferromagnet in 4 of 7, gave moments to 7 of 18 that have no magnetic order, and made weak magnets' moments several times too large. Its competing phases and elements may have used any of our builds. Put on one zero, their energies agreed within 0.13 meV per atom in nine of ten, but about one magnetic run in fifty ended in another state."}, "notes": ["The moments are spins alone, and a site's is that within a sphere whose radius is about 0.4 of its atom's shortest bond.", "A label such as Sc1 counts that element's sites, in the structure's order.", "r²SCAN can give a metal moments that are too large, or that the real one lacks, and can choose the wrong order."], "caution": "Some of these results are doubtful; see the notes after them.", "structure": {"cell": {"a": 3.311, "c": 24.565}, "sites": [["La", "1a", 0, 0, 0], ["Sc", "2g", 0, 0, 0.2317], ["Sc", "2g", 0, 0, 0.4377], ["Sc", "2h", "1/3", "2/3", 0.125], ["Zr", "2h", "1/3", "2/3", 0.336]], "relaxed_in": "r²SCAN", "starting_structure": "a calculated one from the Alexandria database"}, "values": {"magnetic_order": "ferromagnetic", "kind_of_order_is_decided_in_this_method": false, "net_moment_μB_per_formula_unit": 3.33, "magnetisation_T": 0.17, "site_moments_μB": {"La": 0.08, "Sc1": 0.24, "Sc2": 0.27, "Sc3": 0.48}, "spin_polarisation_at_fermi_level_percent": -10, "list_of_orders": [{"order": "spins opposed in all of the Sc2–Sc2 pairs at 3.06 Å, none of the Sc3–Sc3 pairs at 3.31 Å, all of the La–Sc3 pairs at 3.62 Å and none of the Sc3–Sc3 pairs at 6.14 Å", "energy_meV_per_magnetic_atom": -0.3}, {"order": "parallel spins", "energy_meV_per_magnetic_atom": 0}, {"order": "spins opposed in all of the Sc2–Sc2 pairs at 3.06 Å, none of the Sc3–Sc3 pairs at 3.31 Å, half of the La–Sc3 pairs at 3.62 Å and all of the Sc3–Sc3 pairs at 6.14 Å (0.2 μB on La)", "energy_meV_per_magnetic_atom": 0.2}]}, "ground_state": {"method": "r²SCAN", "program": "dft", "energy_above_hull_meV_per_atom": 87}, "notes_on_the_results": {"notes": ["By their coarse meshes of k-points, the list's energies can be several meV off.", "The polarisation is averaged over about 0.1 eV, and is negative since it favours the minority spin.", "The magnetic order is undecided, since the lowest states are too close to rank with confidence. One of them has opposed spins and no net moment, and the values are for another.", "No state is clearly lower than this one, of those found from 44 collinear starts. The list's distances and energies, per Sc, are from rougher runs with fewer k-points, on the structure relaxed from parallel spins. With the full k-points, and relaxed only where that promised a gain, the best other state (spins opposed in all of the Sc2–Sc2 pairs at 3.06 Å, none of Sc3–Sc3 at 3.31 Å and none at 6.14 Å) lies 0.2 meV per Sc lower. That is so slight that parallel spins are shown by convention. The list leaves out further states, from +0.4 up."]}}